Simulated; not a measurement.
{"formula": "Be2(BO3)(OH)", "space_group": "Pbca", "property": "relaxed structure and ground state", "method": {"name": "LDA", "program": "dft", "in_general": "The crystal is relaxed with density functional theory in a plane-wave PAW code, using LDA, the local density approximation, with spin. DFT starts from a learned potential's guess (PET-MAD or PET-OMat) where that lies near the starting structure, and from the starting structure too where the guess goes far. A few collinear magnetic orders are tried wherever a moment survives, and the relaxation keeps the starting symmetry unless such an order lowers it. All this is at 0 K, for perfectly ordered crystals, without zero-point energy, spin–orbit coupling, a Hubbard U or long-range dispersion forces.", "caveats": ["Its PAW files were made for PBE, and in tests two programs' LDA formation energies typically differed by 0.01 eV per atom, and by 0.02 in oxides."]}, "structure": {"cell": {"a": 4.381, "b": 9.624, "c": 11.852}, "sites": [["Be", "8c", 0.2217, 0.2326, 0.069], ["Be", "8c", 0.2398, -0.0047, 0.189], ["H", "8c", 0.0276, 0.1906, 0.7295], ["B", "8c", 0.226, 0.1013, 0.3953], ["O", "8c", 0.0849, 0.5938, 0.1002], ["O", "8c", 0.1182, 0.686, 0.4674], ["O", "8c", 0.1178, 0.5315, 0.3134], ["O", "8c", 0.2074, 0.17, 0.68]], "relaxed_in": "LDA", "starting_structure": "a calculated one from the Materials Project", "before_relaxation": {"space_group": "Pbca", "cell": {"a": 4.431, "b": 9.731, "c": 12.124}, "sites": [["Be", "8c", 0.222, 0.2354, 0.068], ["Be", "8c", 0.2397, 0.0004, 0.1893], ["H", "8c", 0.0369, 0.1876, 0.7247], ["B", "8c", 0.2262, 0.1046, 0.3938], ["O", "8c", 0.0829, 0.5985, 0.1021], ["O", "8c", 0.118, 0.6865, 0.4662], ["O", "8c", 0.1188, 0.5357, 0.3127], ["O", "8c", 0.2042, 0.1638, 0.6757]]}}, "values": {"volume_Å3_per_atom": 7.81, "density_g_per_cm3": 2.49, "formation_energy_eV_per_atom": -2.663, "band_gap_eV": 5.99, "least_direct_gap_eV": 5.99, "magnetic_order": "none"}, "notes_on_the_results": {"notes": ["Relaxed Be₂(BO₃)(OH): space group Pbca, 64 atoms in the primitive cell, 7.81 Å³ per atom, 2.49 g/cm³", "Neighbours: Be1 and Be2 have 4 O at 1.60 to 1.64 Å [BeO₄ tetrahedron, angles 102 to 118°]. H has 1 O at 1.00 Å, and faces 1 O at 1.78 Å (O–H···O 162°). B has 3 O (1 at 1.36 and 2 at 1.37 Å). O1, O2 and O3 have 1 B at 1.36 to 1.37 Å and 2 Be at 1.60 to 1.64 Å. O4 has 1 H at 1.00 Å and 2 Be at 1.61 and 1.62 Å (Be–O–Be 128°). The shortest Be–Be distance is 2.62 Å.", "Formation energy: −2.663 eV per atom, from hcp Be (space group P6_3/mmc), H₂ molecules, α-rhombohedral B (space group R-3m) and O₂ molecules.", "Magnetism: no moments survive from a start with parallel spins.", "Band gap (LDA): 5.99 eV, direct, at Γ."]}, "run_times": {"this_calculation": ["The learned potential PET-MAD, first guess at the structure, which DFT may not use (64 atoms): 17 s on 4 vCPUs (AMD EPYC).", "LDA single point, 2 runs (64 atoms): 10 s (20 k-points, spin-polarised) and 10 s (84 k-points) on 16 vCPUs (AMD EPYC).", "LDA relaxation (64 atoms, 20 k-points, 7 steps): 11 s on 16 vCPUs (AMD EPYC).", "LDA single point with band energies (64 atoms, 20 k-points, bands at 54 k-points): 49 s on 16 vCPUs (Intel Xeon).", "LDA single point with band energies (64 atoms, 20 k-points, bands at 4 k-points): 33 s on 4 vCPUs (AMD EPYC).", "Together these used 25 vCPU-minutes."]}}